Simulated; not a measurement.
{"formula": "RbPuCl6", "space_group": "P-31c", "property": "relaxed structure and formation energy", "method": {"name": "r²SCAN+U (U = 1 eV on Pu)", "program": "dft", "known_error": "On 18 oxides and halides of Np and Pu in our tests, each left out of the fit of its elements' energies, it missed measured formation enthalpies by 0.04 eV per atom on average, but, partly against estimated enthalpies, it put some halides 0.05 to 0.27 too low."}, "notes": ["A learned potential took the relaxation's first steps, and DFT finished it. No distortion of lower symmetry was looked for, except any that an order of spins or orbitals brings, so the crystal may be unstable against one.", "The values with spin–orbit coupling rest on a further run, with no atom moved and the spins started along c. All the others leave it out.", "The hull is built from a list of measured and predicted phases of these elements, in the same method. Most of those were relaxed by a learned potential and then loosely by DFT, which in a few left the potential's cell as it was.", "The energies of the metals with a U, and of O₂, F₂ and Cl₂, each have a shift that is fitted to measured formation enthalpies.", "The density takes Pu's mass number as 244.", "The formation energy is relative to bcc Rb, Pu's fitted energy and Cl₂'s fitted energy.", "Our list of phases has no other structure of this formula, so none was compared.", "The moments on plutonium are the spins alone, without the orbital moment, which opposes the spin and is usually as large or larger. The real moments on plutonium, and their order, may be quite different, or they may vanish.", "Plutonium has no stable isotope, so this crystal is radioactive.", "Its gap is called direct or indirect in the zone of the magnetic cell, which is twice as large as the crystal's primitive cell and folds its bands.", "The formation energy isn't corrected for spin–orbit coupling.", "In our tests on NpO₂ and PuO₂, the gap in r²SCAN+U was 0.9 to 1.4 eV too narrow (against the measured gaps in McCleskey et al., J. Appl. Phys. 113, 013515, 2013).", "r²SCAN+U can choose the wrong magnetic order, or give one to a crystal that really has none."], "caution": "Some of these results are doubtful; see the notes after them.", "structure": {"cell": {"a": 6.961, "c": 12.951}, "sites": [["Rb", "2c", "1/3", "2/3", 0.25], ["Pu", "2b", 0, 0, 0], ["Cl", "12i", 0.0732, 0.3258, 0.6119]], "relaxed_in": "r²SCAN+U (U = 1 eV on Pu)", "before_relaxation": {"source": "a calculated one from the Alexandria database", "space_group": "P-31c", "cell": {"a": 7.151, "c": 13.223}, "sites": [["Rb", "2c", "1/3", "2/3", 0.25], ["Pu", "2b", 0, 0, 0], ["Cl", "12i", 0.0615, 0.3145, 0.61]]}}, "values": {"formation_energy_eV_per_atom": -1.813, "energy_above_hull_meV_per_atom": 60, "band_gap_eV": 1.51, "gap_is_direct": false, "least_direct_gap_eV": 1.53, "density_g_per_cm3": 3.31, "volume_Å3_per_atom": 33.96, "magnetic_order": "antiferromagnetic", "kind_of_order_is_decided_in_this_method": true, "net_moment_μB_per_formula_unit": 0.0, "band_gap_with_spin_orbit_eV": 1.44, "dimensions_of_bonding": 3, "is_polar": false, "nearest_neighbours_Å": {"Pu–Cl": 2.52, "Rb–Cl": 3.37}, "neighbours": {"Rb": "6 Cl at 3.37 Å [RbCl₆ octahedron, angles 84 to 94°]", "Pu": "6 Cl at 2.52 Å [PuCl₆ octahedron]", "Cl": "1 Pu at 2.52 Å and 1 Rb at 3.37 Å"}, "lowest_mixture_of_other_formulas": [{"formula": "Rb2PuCl6", "space_group": "P6_3mc", "share_of_atoms": 0.562, "formation_energy_eV_per_atom": -2.204, "structure_is_from": "the Materials Project"}, {"formula": "PuCl4", "space_group": "I4_1/a", "share_of_atoms": 0.312, "formation_energy_eV_per_atom": -2.027, "structure_is_by_analogy": true}, {"formula": "Cl2", "share_of_atoms": 0.125}], "energy_above_that_mixture_meV_per_atom": 60}, "notes_on_the_results": {"notes": ["Occupations of the f shells' natural orbitals, out of 1 for each spin, with U = 1 eV on Pu: Pu, majority 0.99 × 3, 0.39 × 3, 0.00 and minority 0.18 × 3, 0.06 × 2, 0.05, 0.00. These 5f orbitals are found without spin–orbit coupling, which would mix them, so the real states are combinations of them.", "The electrons with a U may settle in several states, and this is the lowest that a search found in this cell."]}, "run_times": {"relaxation_and_ground_state": ["The learned potential PET-OMat, first guess at the structure, which DFT may not use (16 atoms): 10 s on 4 vCPUs (AMD EPYC).", "r²SCAN+U single point, 14 runs (spin-polarised): from 15 s (16 atoms, 12 k-points, light settings) to 3.6 min (16 atoms, 96 k-points) on 4 vCPUs, summing to 25 min.", "r²SCAN+U single point, 2 runs (32 atoms, 48 k-points, spin-polarised): 18 to 19 s each on one H100 GPU.", "r²SCAN+U search for the lowest filling of the orbitals, 2 runs (spin-polarised, light settings): 2.1 min (32 atoms, 4 k-points) and 11 min (16 atoms, 2×2×2 k-mesh) on 4 vCPUs (Intel Xeon).", "r²SCAN+U relaxation (16 atoms, 32 k-points, spin-polarised, 7 steps): 6.4 min on 4 vCPUs (Intel Xeon 6975P-C).", "r²SCAN+U single point with band energies, 2 runs (32 atoms, 48 k-points, spin-polarised): 23 s (bands at 57 k-points) and 23 s (bands at 61 k-points) on one H100 GPU.", "r²SCAN+U single point with band energies (32 atoms, 6 k-points, bands at 14 k-points, spin-polarised): 6.1 min on 4 vCPUs (Intel Xeon 6975P-C).", "r²SCAN+U+SOC single point with band energies (32 atoms, 6 k-points, bands at 14 k-points): 7.7 min on 32 vCPUs (Intel Xeon).", "Together these used 7.4 vCPU-hours and 84 s of an H100."]}}